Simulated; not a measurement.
{"formula": "La3Pd2Sn3", "space_group": "Cmcm", "property": "Bader charges", "method": {"name": "r²SCAN, with Bader's analysis of the density", "program": "our DFT code", "known_error": "In our tests on over 100 crystals, our DFT code's and VASP's mean charges of an element differed by 0.01 e in the median, and by about 0.3 e at most, in perchlorates, where our DFT code's match a calculation with all the electrons."}, "notes": ["Sites are numbered by element in the order of the structure's list, and are given only where an element's atoms differ by 0.05 e or more.", "A Bader charge is not an oxidation state: in a salt it's usually smaller, and in an alloy it also counts how the atoms share the space.", "Our own script averages the atoms' charges, and gives any maximum of the density on a bond between two like atoms of a non-metal or metalloid to those atoms.", "Electrons between the atoms, as in an electride, count as an atom's unless the density has a maximum there.", "The values leave out spin–orbit coupling."], "values": {"mean_charges_e": {"La": 1.46, "Pd": -1.07, "Sn": -0.75}, "charges_of_unlike_sites_e": {"Sn1": -1.23, "Sn2": -0.51}, "mean_basin_volumes_Å3": {"La": 24.2, "Pd": 25.3, "Sn": 29.9}}, "structure": {"cell": {"a": 4.721, "b": 11.319, "c": 15.935}, "sites": [["La", "4c", 0, 0.1329, 0.25], ["La", "8f", 0, 0.4058, 0.1072], ["Pd", "8f", 0, 0.3027, 0.6033], ["Sn", "4c", 0, 0.8362, 0.25], ["Sn", "8f", 0, 0.1202, 0.038]], "relaxed_in": "r²SCAN", "starting_structure": "a calculated one from the Alexandria database"}, "ground_state": {"method": "r²SCAN", "program": "our DFT code", "energy_above_hull_meV_per_atom": 9, "magnetic_order": "none"}, "run_times": {"this_property": ["Our DFT code, r²SCAN single point with Bader charges (16 atoms, 288 k-points): 26 s on 16 vCPUs (AMD EPYC)."]}}